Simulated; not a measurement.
{"film": "amorphous In–Ga–Zn oxide (In:Ga:Zn = 2:1:2)", "defect": "one added H", "method": "Plane-wave PAW DFT in VASP 6.6.1, with the potentials In_d, Ga_d_GW, Zn, O and H, at 450 eV, in a periodic amorphous cell of about 72 metal atoms, made self-consistent at the one k-point (¼, ¼, ¼). Each run begins with a rough one in PBEsol, which in a charged cell gives a BRMIX warning, as it starts from neutral atoms. Every run is a single point at a structure that r²SCAN relaxed in our DFT code, in a cell that a learned potential had quenched. A defect's structure is a minimum from a search about one site. It needn't be the lowest there, nor its charge the stable one. The cell has one defect for about 100 O, and a uniform background cancels any charge. Its O are matched to the perfect film's by the least movement, which also names any vacant site, and a distance from the defect is from the nearest of that site and its H. The O K edge is the absorption of X-rays by one O's 1s electron, in the dipole approximation, as the mean of three polarisations. The cell is made self-consistent, without spin, with a whole 1s electron or half of one taken from that O and from the cell, in the meta-GGA r²SCAN or LAK. With that density held, the empty levels are found at four special k-points. A line's energy is its level, plus the cost in total energy of the whole hole in the same functional, plus one constant for each method, which puts crystalline ZnO's highest peak at 537.6 eV, the median of seven published spectra, which span 1.1 eV. Lines are Gaussians, 1 eV wide at half height, and there are no vibrations or excitations of a second electron. Everything is for 528 to 548 eV. The edge is where the cross-section first reaches 0.25 Mb, the mean energy is weighted by it, and a peak is a maximum that stands out by 3% of the highest. An initial-state shift is the depth of r²SCAN's 1s level with no hole, less the mean in the perfect cell. For that, the levels of the half of the atoms that lie furthest from the defect are aligned with the perfect cell's. The O is the hydroxyl's, or at a vacancy the one within 4 Å whose level the vacancy changes most, up or down. It's compared with the O at the same site of the perfect film. A film's spectrum would be the mean over all its O. The initial-state shifts aren't corrected for the charged defect's periodic images or background. In, Ga and Zn count as bonded to O within 2.65, 2.35 and 2.5 Å, and to H within 2.45, 2.2 and 2.25, and H to O within 1.3.", "film's_making": "The film is modelled by 7 cubic, periodic and stoichiometric cells of 161 atoms, with no surface and no hydrogen of their own. A learned potential cooled each from a melt, at 10 K/ps from 1,900 to 700 K, at no pressure. 1 more of this film's cells was dropped for beginning to crystallise. r²SCAN relaxed the cells to zero pressure, though a cube keeps a shear stress of about 1 GPa, and aged them: it put a vacancy (neutral, and +2) or a proton at each O, or a hydride beside each metal atom, relaxed, undid that and relaxed again, and kept any form that was over 0.04 eV lower with no O–O or metal–metal bond. A wider search can still find lower ones. A sputtered or ALD film isn't made so, and its structure may differ.", "known_errors": "At three sites in r²SCAN with a whole hole, a 3×3×3 mesh in place of the four k-points changed the cross-section by 1% on average, and moved the edge and peaks by at most 0.1 eV, though a faint peak can come or go. No larger cell was tried, and no second code has repeated a spectrum.", "lab_check": "Six measured peaks of crystalline β-Ga₂O₃, In₂O₃ and Mg(OH)₂ were compared with our nearest ones. On the scale that we had fixed beforehand, from the highest peaks of ZnO and MgO, r²SCAN's with a whole hole were 1.0 eV off on average, or 30% of the peaks' spacing, which misses our bar of 15%. That matched different peaks of MgO, so after seeing the spectra we set the scale here on ZnO alone. On it the miss is 0.5 eV (15%) with a whole hole in either functional, which is no fresh test. Half a hole does as well on the oxides, but gives no separate first peak in the hydroxide. The heights weren't checked, and we found no measured spectrum of a film like these or of a defect.", "series": "O K edges: added H atoms in amorphous In–Ga–Zn oxide (In:Ga:Zn = 2:1:2)", "cell": {"name": "cell 7, site 159", "atoms_with_no_defect": "In28 Ga14 Zn28 O91", "side_Å": 12.69, "film's_density_g/cm³": 6.03}, "charge": "+1", "hydrogen_is": "a hydroxyl", "atoms_within_4_Å_of_the_defect_or_described_below,_by_their_numbers_in_this_cell,_xyz_in_Å": "H 161: 0.00 0.00 0.00; O 74: 0.70 0.65 0.20; O 95: -1.06 -1.48 0.40; In 1: -0.31 2.22 1.09; In 12: 0.75 -2.40 0.37; O 141: 1.55 -1.53 -1.34; In 4: 1.52 1.66 -1.54; O 86: -1.99 1.01 1.82; O 159: -2.05 1.95 -0.89; Zn 66: -1.83 -1.00 2.13; In 20: -2.32 -1.97 -1.21; O 101: 0.18 1.35 -3.01; Zn 69: -1.73 1.20 -2.61; Ga 34: -3.20 1.16 0.33; O 111: 0.43 3.37 -0.60; O 120: 1.54 -2.17 2.28; O 140: -1.95 -0.71 -2.87; O 160: 3.34 0.69 -1.04; Ga 32: 3.37 -1.13 -1.24; O 109: -3.72 -0.50 -0.31; O 148: -0.75 -3.32 -1.99; O 107: 0.11 2.47 3.12", "O": "atom 74", "is": "a hydroxyl's O", "neighbours_(and_how_many_O_each_metal_has)": "In at 2.07 Å (6 O), In at 2.17 Å (5 O); H at 0.979 Å", "from_the_defect_Å": 0.98, "in_the_perfect_film": "In at 2.06 Å (6 O), In at 2.08 Å (4 O), In at 2.16 Å (5 O)", "moved_from_there_Å": 0.36, "initial-state_shift_in_r²SCAN_eV": 0.4, "of_which_the_change_from_the_perfect_film_eV": 0.89, "absorption_in_the_perfect_film": {"cross-section_in_Mb_at_every_0.5_eV_from_528_eV": {"r²SCAN, whole hole": "0.00 0.00 0.00 0.00 0.01 0.05 0.16 0.35 0.65 0.91 0.92 0.71 0.49 0.52 0.66 0.78 0.88 0.77 0.63 0.61 0.61 0.62 0.63 0.63 0.61 0.51 0.40 0.33 0.33 0.35 0.33 0.31 0.31 0.31 0.31 0.31 0.33 0.33 0.33 0.40 0.47", "r²SCAN, half a hole": "0.00 0.00 0.00 0.01 0.04 0.11 0.21 0.39 0.65 0.83 0.92 0.79 0.61 0.61 0.74 0.94 0.97 0.83 0.73 0.75 0.81 0.84 0.81 0.81 0.77 0.62 0.48 0.44 0.45 0.42 0.38 0.37 0.37 0.37 0.36 0.37 0.36 0.34 0.39 0.44 0.47", "LAK, whole hole": "0.00 0.00 0.00 0.00 0.02 0.06 0.16 0.35 0.66 0.89 0.89 0.70 0.53 0.59 0.71 0.80 0.83 0.71 0.59 0.57 0.57 0.57 0.58 0.59 0.58 0.49 0.39 0.34 0.33 0.34 0.32 0.30 0.31 0.31 0.31 0.32 0.34 0.33 0.33 0.40 0.47"}, "peaks_in_eV_(and_Mb)": {"r²SCAN, whole hole": "532.7 (0.95), 536.0 (0.88)", "r²SCAN, half a hole": "533.0 (0.92), 535.8 (0.99), 538.4 (0.84)", "LAK, whole hole": "532.7 (0.92), 535.8 (0.83), 539.7 (0.60)"}, "edge_eV": {"r²SCAN, whole hole": 531.28, "r²SCAN, half a hole": 531.13, "LAK, whole hole": 531.26}, "mean_energy_eV": {"r²SCAN, whole hole": 538.22, "r²SCAN, half a hole": 538.32, "LAK, whole hole": 538.19}}, "absorption_with_the_defect": {"cross-section_in_Mb_at_every_0.5_eV_from_528_eV": {"r²SCAN, whole hole": "0.00 0.00 0.00 0.00 0.00 0.00 0.00 0.01 0.03 0.10 0.23 0.44 0.74 0.83 0.68 0.67 0.93 1.05 1.01 0.97 0.87 0.77 0.93 1.11 0.98 0.79 0.70 0.59 0.45 0.36 0.32 0.31 0.33 0.33 0.31 0.32 0.32 0.32 0.33 0.35 0.36", "r²SCAN, half a hole": "0.00 0.00 0.00 0.00 0.00 0.00 0.01 0.02 0.06 0.12 0.22 0.42 0.67 0.81 0.63 0.47 0.53 0.71 0.93 1.00 0.81 0.65 0.77 1.14 1.41 1.38 1.23 0.96 0.70 0.55 0.49 0.47 0.44 0.39 0.38 0.38 0.38 0.39 0.40 0.40 0.41", "LAK, whole hole": "0.00 0.00 0.00 0.00 0.00 0.00 0.00 0.01 0.03 0.09 0.20 0.39 0.67 0.85 0.78 0.77 0.98 1.06 0.99 0.92 0.84 0.75 0.86 1.05 0.96 0.75 0.65 0.58 0.47 0.37 0.33 0.32 0.33 0.33 0.31 0.31 0.32 0.31 0.32 0.35 0.36"}, "peaks_in_eV_(and_Mb)": {"r²SCAN, whole hole": "534.4 (0.84), 536.5 (1.05), 539.5 (1.11)", "r²SCAN, half a hole": "534.4 (0.81), 537.4 (1.01), 540.1 (1.43)", "LAK, whole hole": "534.5 (0.85), 536.4 (1.06), 539.6 (1.06)"}, "edge_eV": {"r²SCAN, whole hole": 533.05, "r²SCAN, half a hole": 533.1, "LAK, whole hole": 533.15}, "mean_energy_eV": {"r²SCAN, whole hole": 539.15, "r²SCAN, half a hole": 539.78, "LAK, whole hole": 539.14}}, "change_from_the_perfect_film_eV": {"edge": {"r²SCAN, whole hole": 1.77, "r²SCAN, half a hole": 1.97, "LAK, whole hole": 1.89}, "mean energy": {"r²SCAN, whole hole": 0.93, "r²SCAN, half a hole": 1.46, "LAK, whole hole": 0.95}}, "run_times": ["r²SCAN ground state, with core levels and field gradients, in VASP, 2 runs (161 to 162 atoms): 686 to 858 s each on 16 vCPUs (AMD EPYC).", "r²SCAN single point with a core hole, and its absorption at that density, in VASP, 2 runs (161 to 162 atoms): 1,768 to 2,389 s each on 16 vCPUs (AMD EPYC, Intel Xeon).", "r²SCAN single point with half a core hole, and its absorption at that density, in VASP, 2 runs (161 to 162 atoms): 2,519 to 2,600 s each on 16 vCPUs (AMD EPYC).", "LAK single point with a core hole, and its absorption at that density, in VASP, 2 runs (161 to 162 atoms): 2,755 to 2,853 s each on 16 vCPUs (AMD EPYC).", "LAK ground state, with core levels and field gradients, in VASP, 2 runs (161 to 162 atoms): 616 to 745 s each on 16 vCPUs (AMD EPYC, Intel Xeon)."]}